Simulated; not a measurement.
{"material": "amorphous SiO₂/largely crystalline HfO₂ with an oxide layer of 75% Tb and 25% Sc", "family": "dipole layers between amorphous silica and largely crystalline hafnia", "design": {"dopant": "Sc", "codopant": "Tb", "share": 75}, "added_cations_1e14_per_cm2": {"Sc": 1.81, "Tb": 5.44}, "method": "Learned potentials made this structure. NEP89 quenched the two films, and PET-MAD relaxed them, and then, with every mass set to 25 u, melted the middle of the stack at 5000 K, held it at 3200 K for 4.5 ps, cooled it to 1400 K in 9 ps and then to 100 K, and relaxed it. r²SCAN in our DFT code at 500 eV (PAW, Γ point, dipole correction) then relaxed it for up to 12 steps, towards 0.12 eV/Å. Atoms tagged 0 stayed where the potentials put them, and those tagged 2 moved as one body. The undoped stacks' and crystalline oxides' values were calculated beforehand in our DFT code, with the same PAW files. A threshold shift is the vacuum step of a blank, which is the same stack with a layer of HfO₂, less this stack's. The learned potential is poor for open 4f shells, so it melted Y in place of Tb, and only the DFT relaxation tells the two apart. There Tb is trivalent, with its 4f electrons held in the core, so their levels are left out of the gap.", "check_against_measurements": "This method missed its check: for six elements, differences between mean shifts were 0.32 V off, where 0.25 was allowed and predicting no change gives 0.44. That supports a large change's direction, and not its size. The other quantities are unchecked. Measured with Sc alone, in other stacks: −0.05 V for a whole film of its oxide, with fixed charge taken out (Adachi et al., ECS Transactions 11(4), 157, 2007). No measured shift was compared for Tb.", "limits": "There is no silicon channel, gate metal or fixed charge, and the layer was put at the interface by hand. The potentials have no explicit long-range electrostatics. PET-MAD's energies favour large dipoles more than r²SCAN's do, so it probably exaggerates differences between layers. The slab's free faces can set its gap. The melt's height is fixed by an assumed volume for each oxide, which the added thickness mostly repeats.", "note": "This is one small glass. Its step scatters from glass to glass by 0.6 to 1.2 V, depending on the layer, so only the mean of many is a prediction. A state's shares are as our DFT code divides it among the atoms, and another division would give other shares.", "caution": "Some of these results are doubtful; see the notes after them.", "zero_of_the_shifts": "The blank only adds HfO₂ to HfO₂, which should shift nothing, yet its vacuum step lies 0.26 ± 0.05 V from that of the stack with no layer, for an unknown cause. So the zero of these shifts is unsure by about that much, and those from the blank were mostly more negative than the measured ones. This layer's mean shift is negative from the blank and positive from the stack with no layer, so the calculation doesn't show which way it moves a threshold.", "threshold_shift_of_all_cells_V": {"mean": -0.254, "standard_error": 0.078, "cells": 127, "mean_from_the_stack_with_no_layer": 0.014}, "r2SCAN": {"vacuum_step_hafnia_less_silica_eV": -1.123, "slab_gap_eV": 4.066, "highest_filled_state_shares": {"O": 0.95, "Si": 0.0, "Hf": 0.04, "Sc": 0.0, "Tb": 0.0}, "lowest_empty_state_shares": {"O": 0.4, "Si": 0.0, "Hf": 0.59, "Sc": 0.0, "Tb": 0.0}, "threshold_shift_V": -0.668, "largest_force_left_eV_per_angstrom": 0.107, "dopants": {"Sc": {"effective_coordination_number": 5.06, "oxygen_bond_angstrom": 2.079, "share_of_its_oxygens_on_Si": 0.45, "share_of_its_oxygens_on_Hf": 0.64}, "Tb": {"effective_coordination_number": 5.04, "oxygen_bond_angstrom": 2.264, "share_of_its_oxygens_on_Si": 0.64, "share_of_its_oxygens_on_Hf": 0.48}}, "Si_O_Si_bridges": 38, "oxygens_on_one_Si": 20, "O_O_bonds": 0}, "structure_from_the_learned_potentials": {"cell_angstrom": [10.5, 10.5, 29.0], "elements": "O O Si O Si O Si O O O O Si O Si O O Si O O O O O O Si O O O O Si O O O Si Si Si O O Si O O Si O Si O O Si Si O O Si O Si Si O Si Si O O O O O O O O O O O Si O O Si Si Hf O O Hf O Hf Hf O O O O O O Hf O Hf O O O O O Hf Hf O Hf Hf O O Hf Hf O O Hf Hf Hf O O Hf O Hf O O O O O O Hf Hf O O O Hf O Hf O O O O O O O O O O O O Hf O O O Hf Hf Sc Tb O O O O O O O O O Tb Tb O Tb O Tb Sc Tb O", "tags": "11100011000100101010111111001111011110100100110001010000101110011011010122222211221222221121222212211121121121211122221212121121112111112112112111111111111111111111", "positions_angstrom": [[7.008, 3.171, 10.638], [2.952, 5.708, 10.116], [1.417, 5.88, 10.652], [10.055, 2.446, 9.037], [4.059, 4.326, 6.087], [10.076, 6.903, 7.879], [5.775, 8.781, 11.587], [10.388, 1.068, 13.725], [9.13, 8.247, 6.0], [6.52, 6.773, 7.842], [8.006, 0.011, 5.932], [3.807, 0.678, 12.109], [5.602, 4.932, 6.021], [1.937, 6.441, 5.779], [1.057, 7.28, 9.856], [5.473, 0.71, 6.67], [6.526, 4.346, 16.776], [7.048, 4.171, 8.074], [7.196, 9.635, 11.555], [9.766, 10.467, 7.785], [9.051, 0.148, 10.187], [5.634, 8.185, 10.06], [4.3, 2.035, 12.854], [3.797, 1.848, 9.315], [5.192, 4.785, 9.637], [9.514, 8.778, 12.073], [3.003, 5.303, 5.241], [2.064, 6.485, 7.405], [1.144, 1.538, 12.759], [6.239, 3.156, 17.919], [3.072, 3.218, 9.825], [5.913, 7.584, 12.618], [3.913, 1.186, 6.514], [8.631, 9.166, 10.778], [6.24, 3.554, 9.335], [2.317, 0.362, 12.754], [1.468, 5.948, 12.258], [9.46, 9.825, 6.295], [5.403, 4.99, 12.939], [7.665, 1.368, 8.127], [1.809, 9.397, 6.037], [8.217, 7.993, 9.732], [6.841, 5.403, 7.019], [6.835, 9.361, 8.046], [0.852, 1.918, 11.206], [10.408, 3.117, 10.553], [6.793, 7.977, 8.901], [0.389, 10.054, 5.512], [3.007, 0.001, 5.804], [6.679, 1.943, 15.342], [3.948, 2.685, 5.795], [3.66, 4.613, 9.185], [1.074, 7.456, 8.24], [0.328, 6.162, 5.474], [9.141, 1.09, 8.802], [9.542, 6.713, 6.352], [0.232, 5.009, 14.882], [3.537, 4.511, 7.568], [5.291, 2.296, 8.892], [6.275, 3.575, 15.354], [0.601, 4.558, 10.151], [3.166, 1.264, 7.959], [1.465, 8.93, 7.6], [9.362, 3.388, 11.721], [4.712, 9.818, 12.231], [2.218, 7.992, 5.275], [1.825, 2.79, 13.471], [6.276, 6.268, 13.514], [8.254, 5.712, 6.239], [3.697, 0.788, 10.493], [6.946, 0.243, 7.176], [1.441, 4.214, 15.642], [9.929, 8.851, 23.321], [2.926, 2.354, 21.752], [8.175, 4.758, 23.748], [8.178, 0.944, 22.233], [9.924, 2.356, 21.75], [4.677, 0.944, 22.236], [2.73, 8.31, 19.657], [8.405, 0.853, 20.139], [2.926, 7.602, 21.736], [1.178, 9.996, 23.753], [9.781, 2.019, 18.282], [8.181, 10.0, 23.754], [9.928, 5.074, 21.933], [6.428, 8.853, 23.325], [6.426, 10.328, 21.944], [1.179, 6.189, 22.216], [4.236, 3.707, 19.656], [7.916, 6.396, 20.091], [4.674, 9.999, 23.759], [2.583, 9.846, 18.4], [9.933, 7.602, 21.733], [2.928, 3.607, 23.334], [6.427, 3.61, 23.329], [8.175, 2.314, 23.705], [2.911, 2.076, 19.573], [9.926, 3.608, 23.332], [9.929, 10.328, 21.937], [5.799, 6.638, 15.024], [4.637, 0.038, 18.023], [6.032, 4.504, 19.617], [4.679, 2.312, 23.709], [3.432, 1.723, 17.635], [6.68, 8.047, 19.634], [1.178, 0.943, 22.232], [10.087, 10.421, 19.471], [1.43, 6.453, 20.098], [1.177, 7.553, 23.692], [9.944, 7.094, 19.609], [1.178, 4.752, 23.749], [10.003, 3.402, 19.748], [3.001, 4.156, 15.117], [5.01, 6.246, 20.056], [6.428, 5.075, 21.928], [8.18, 7.56, 23.687], [6.423, 2.355, 21.749], [2.929, 5.072, 21.935], [2.167, 8.823, 16.516], [8.178, 6.193, 22.214], [1.508, 3.596, 19.613], [4.679, 4.756, 23.75], [4.811, 8.822, 19.344], [2.927, 8.85, 23.324], [1.135, 1.054, 20.147], [8.684, 8.578, 16.792], [1.173, 2.309, 23.706], [2.937, 7.279, 17.914], [10.176, 7.468, 17.663], [8.022, 1.772, 16.323], [6.429, 7.605, 21.735], [0.738, 8.819, 19.867], [8.877, 9.947, 15.266], [10.026, 10.112, 17.476], [5.347, 1.134, 15.769], [0.96, 2.667, 15.969], [4.681, 7.559, 23.687], [8.593, 8.785, 19.382], [7.68, 1.806, 18.433], [2.927, 10.327, 21.94], [9.912, 5.166, 18.88], [1.606, 0.158, 15.805], [4.678, 6.191, 22.215], [10.27, 1.015, 15.989], [5.144, 7.291, 16.691], [8.546, 0.021, 13.274], [1.34, 7.818, 15.082], [6.86, 7.889, 17.559], [9.018, 7.174, 15.489], [1.406, 4.98, 17.067], [5.469, 5.376, 17.546], [7.252, 1.728, 13.824], [4.469, 0.901, 20.009], [4.161, 9.113, 16.393], [6.614, 0.147, 18.205], [7.439, 3.712, 12.611], [3.362, 4.205, 12.867], [7.897, 3.495, 19.752], [3.174, 1.789, 15.357], [8.017, 4.866, 16.869], [10.382, 6.888, 13.748], [9.828, 5.641, 16.749], [2.729, 5.202, 18.783], [7.822, 5.817, 13.279]]}, "structure_after_r2SCAN": {"cell_angstrom": [10.5, 10.5, 29.0], "elements": "O O Si O Si O Si O O O O Si O Si O O Si O O O O O O Si O O O O Si O O O Si Si Si O O Si O O Si O Si O O Si Si O O Si O Si Si O Si Si O O O O O O O O O O O Si O O Si Si Hf O O Hf O Hf Hf O O O O O O Hf O Hf O O O O O Hf Hf O Hf Hf O O Hf Hf O O Hf Hf Hf O O Hf O Hf O O O O O O Hf Hf O O O Hf O Hf O O O O O O O O O O O O Hf O O O Hf Hf Sc Tb O O O O O O O O O Tb Tb O Tb O Tb Sc Tb O", "tags": "11100011000100101010111111001111011110100100110001010000101110011011010122222211221222221121222212211121121121211122221212121121112111112112112111111111111111111111", "positions_angstrom": [[7.081, 3.088, 10.594], [3.012, 5.714, 10.055], [1.476, 5.884, 10.589], [10.055, 2.446, 9.037], [4.059, 4.326, 6.087], [10.076, 6.903, 7.879], [5.883, 8.779, 11.606], [10.699, 1.263, 13.617], [9.13, 8.247, 6.0], [6.52, 6.773, 7.842], [8.006, 0.011, 5.932], [4.03, 0.714, 12.074], [5.602, 4.932, 6.021], [1.937, 6.441, 5.779], [1.084, 7.288, 9.845], [5.473, 0.71, 6.67], [6.87, 4.528, 16.525], [7.048, 4.171, 8.074], [7.339, 9.55, 11.594], [9.766, 10.467, 7.785], [9.067, 0.147, 10.18], [5.673, 8.196, 10.079], [4.567, 2.036, 12.837], [3.85, 1.849, 9.29], [5.23, 4.751, 9.698], [9.723, 8.78, 11.937], [3.003, 5.303, 5.241], [2.064, 6.485, 7.405], [1.405, 1.661, 12.584], [6.694, 3.309, 17.681], [3.135, 3.211, 9.846], [5.934, 7.577, 12.622], [3.913, 1.186, 6.514], [8.713, 9.123, 10.731], [6.285, 3.531, 9.333], [2.514, 0.45, 12.643], [1.65, 5.994, 12.17], [9.46, 9.825, 6.295], [5.619, 5.018, 12.852], [7.665, 1.368, 8.127], [1.809, 9.397, 6.037], [8.247, 7.975, 9.686], [6.841, 5.403, 7.019], [6.835, 9.361, 8.046], [0.991, 1.865, 11.03], [10.509, 3.086, 10.502], [6.793, 7.977, 8.901], [0.389, 10.054, 5.512], [3.007, 0.001, 5.804], [7.068, 2.038, 15.21], [3.948, 2.685, 5.795], [3.72, 4.591, 9.166], [1.074, 7.456, 8.24], [0.328, 6.162, 5.474], [9.141, 1.09, 8.802], [9.542, 6.713, 6.352], [0.571, 5.219, 14.675], [3.537, 4.511, 7.568], [5.304, 2.344, 8.797], [6.62, 3.658, 15.145], [0.659, 4.559, 10.12], [3.166, 1.264, 7.959], [1.465, 8.93, 7.6], [9.496, 3.269, 11.704], [4.861, 9.835, 12.245], [2.218, 7.992, 5.275], [2.089, 2.981, 13.112], [6.483, 6.29, 13.439], [8.254, 5.712, 6.239], [3.928, 0.785, 10.455], [6.946, 0.243, 7.176], [1.822, 4.444, 15.38], [10.479, 9.08, 23.015], [3.476, 2.583, 21.446], [8.724, 4.987, 23.442], [8.728, 1.173, 21.926], [10.474, 2.585, 21.443], [5.226, 1.173, 21.93], [3.279, 8.508, 19.352], [8.981, 1.066, 19.852], [3.476, 7.831, 21.43], [1.727, 10.225, 23.447], [10.273, 2.165, 17.939], [8.73, 10.229, 23.448], [10.478, 5.304, 21.627], [6.978, 9.082, 23.019], [6.976, 10.558, 21.637], [1.729, 6.419, 21.91], [4.773, 3.896, 19.447], [8.471, 6.656, 19.804], [5.224, 10.229, 23.452], [3.122, 10.084, 18.128], [10.482, 7.831, 21.427], [3.478, 3.836, 23.028], [6.977, 3.84, 23.023], [8.725, 2.543, 23.399], [3.451, 2.274, 19.286], [10.476, 3.838, 23.025], [10.479, 10.558, 21.631], [6.119, 6.591, 14.985], [5.144, 0.267, 17.666], [6.55, 4.696, 19.364], [5.229, 2.541, 23.403], [3.909, 1.986, 17.353], [7.219, 8.332, 19.337], [1.727, 1.172, 21.925], [10.649, 10.605, 19.157], [1.974, 6.64, 19.791], [1.727, 7.783, 23.385], [10.494, 7.27, 19.307], [1.728, 4.981, 23.443], [10.537, 3.563, 19.43], [3.335, 4.367, 14.756], [5.532, 6.464, 19.777], [6.977, 5.305, 21.622], [8.73, 7.789, 23.381], [6.972, 2.584, 21.443], [3.479, 5.302, 21.629], [2.579, 9.08, 16.242], [8.728, 6.422, 21.908], [2.03, 3.788, 19.293], [5.229, 4.986, 23.444], [5.324, 8.993, 18.963], [3.477, 9.08, 23.018], [1.658, 1.271, 19.847], [9.147, 8.773, 16.597], [1.723, 2.538, 23.4], [3.438, 7.488, 17.601], [10.68, 7.626, 17.371], [8.464, 1.948, 16.097], [6.979, 7.834, 21.429], [1.286, 9.006, 19.555], [9.252, 10.124, 15.077], [10.669, 10.222, 17.172], [5.792, 1.212, 15.733], [1.393, 2.887, 15.7], [5.231, 7.788, 23.381], [9.152, 9.006, 19.012], [8.155, 1.983, 18.193], [3.477, 10.556, 21.634], [10.405, 5.332, 18.596], [2.096, 0.42, 15.532], [5.228, 6.42, 21.908], [10.72, 1.231, 15.787], [5.505, 7.493, 16.58], [8.888, 0.195, 13.075], [1.725, 8.096, 14.813], [7.332, 8.015, 17.321], [9.372, 7.344, 15.298], [1.875, 5.207, 16.795], [5.804, 5.498, 17.355], [7.493, 1.752, 13.672], [5.016, 1.098, 19.7], [4.594, 9.301, 16.088], [7.15, 0.262, 18.006], [7.582, 3.758, 12.554], [3.565, 4.42, 12.512], [8.43, 3.681, 19.459], [3.595, 2.043, 15.078], [8.362, 5.042, 16.615], [10.711, 7.169, 13.559], [10.197, 5.805, 16.507], [3.292, 5.384, 18.463], [8.011, 5.896, 13.095]]}, "notes_on_the_results": {"known_limit": "Where our DFT code holds a lanthanide's 4f shell in the core, it uses pslibrary's PAW files with an added f projector. That projector was set by agreement with VASP, so a repeat in VASP isn't wholly independent. "}, "run_times": ["melt and quench of 2 cells with the learned potential PET-MAD, 64 runs (164 atoms): 1,965 to 4,419 s each on 4 vCPUs (AMD EPYC, Intel Xeon).", "r²SCAN relaxation in our DFT code, 128 runs (164 atoms): 109 to 863 s each on 16 vCPUs (AMD EPYC, Intel Xeon).", "HSE06 single point in our DFT code, 4 runs (164 atoms): 542 to 845 s each on 16 vCPUs (AMD EPYC, Intel Xeon)."]}